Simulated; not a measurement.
{"formula": "LaCo2Ga", "space_group": "R-3m", "property": "magnetocrystalline anisotropy and orbital moments", "method": {"name": "r²SCAN with spin–orbit coupling, in the projected form, by second variation, summed by tetrahedra", "program": "dft", "known_error": "On 20 ferromagnetic metals in our tests, given their measured structures and orders, it had the measured easy direction for 16 and the anisotropy constant within a factor of two for 10, but another order can reverse its sign. r²SCAN has no unique form for spins that can tilt. On 60 random magnets with small cells, in the DFT code but with smearing, older PAW data and coarser k-meshes, the spin–orbit part in its multicollinear form, which we trust less, differed from the projected form's by a median of 21%, and had the other sign for 6. In the projected form, second variation came within 10% of self-consistent runs for 56 of the 58 of those that had both."}, "notes": ["The anisotropy is for 0 K, and includes the dipolar energy. We haven't tested the orbital moments against measurements.", "The remaining notes are on the crystal's structure and ground state.", "r²SCAN puts the magnetic metals Cr, Fe and Co too low in energy beside many of their compounds, so one that has been made can seem unstable, most of all where that element is among its competing phases.", "r²SCAN can give a metal moments that are too large, or that the real one lacks, and can choose the wrong order."], "values": {"anisotropy_constant_MJ_per_m3": -1.32, "anisotropy_energy_meV_per_magnetic_atom": -0.32, "easy_plane_at_right_angles_to": "c", "direction_is_clear_of_the_k_point_error": true, "orbital_moments_μB": {"spins along c": {"Co": 0.063, "Ga": -0.003}, "spins along a": {"Co": 0.081, "Ga": 0.004}}}, "structure": {"cell": {"a": 4.194, "c": 15.423}, "sites": [["La", "3a", 0, 0, 0], ["Co", "6c", 0, 0, 0.178], ["Ga", "3b", 0, 0, 0.5]], "relaxed_in": "r²SCAN", "starting_structure": "a calculated one from the Alexandria database"}, "ground_state": {"method": "r²SCAN", "program": "dft", "energy_above_hull_meV_per_atom": 99, "magnetic_order": "antiferromagnetic"}, "notes_on_the_results": {"notes": ["In the calculated order, spins are parallel out to 4.85 Å, and opposed in all of the Co–Co pairs at 5.37 Å and in all at 5.49 Å. The real crystal's pattern can be another.", "Spin–orbit coupling is added to the collinear state by second variation. In r²SCAN the spin moments within atomic spheres are Co ±1.72 μB.", "The spins lie in the plane at right angles to c. Along c they cost 0.323 meV per magnetic atom more, so K = −1.32 MJ/m³, to within about 0.02 from the k-points and how they are summed.", "In meV per magnetic atom, the energy along a less that along c is made of −0.269 from spin–orbit coupling in second variation with smearing, −0.008 from removing the smearing and −0.046 from the dipolar fields between the atoms (without a sample's shape). Half the change in each element's spin–orbit energy is La −0.092, Co −0.173, Ga +0.012. That splits what two elements cause together equally between them, and would add up to the first part if second order were exact.", "Orbital moments are means over a site's atoms, projected on orthogonalised (Löwdin) atomic orbitals, in second variation, and positive where parallel to the atom's spin.", "The dipolar part is summed over the spin density of the run without spin–orbit coupling. It leaves out each atom's field on itself, taking an atom to be all the points that lie nearest to it. With touching spheres as the atoms, it would be −0.049 meV per magnetic atom, in place of −0.046.", "In its projected form, r²SCAN sees the spin density only along the direction that is being tested, so a tilt of the spins away from that direction has no exchange field.", "The finest k-mesh has 3,136 points. The directions' energies are summed on it by tetrahedra, which have no smearing but converge more slowly with the k-mesh. The density, the spin and orbital moments and the elements' shares have a Gaussian smearing of 0.1 eV. The PAW data and the cutoff, of 561 eV, are the defaults of the DFT code.", "The remaining notes are on the crystal's structure and ground state.", "Another structure of this formula, one from Alexandria in space group Pmma, lies 46 meV per atom below the crystal."]}, "run_times": {"this_property": ["r²SCAN single point (8 atoms, 392 k-points, spin-polarised): 26 s on 4 vCPUs (Intel Xeon).", "NumPy and SciPy, dipolar sum over the spin density: 4 s on 4 vCPUs (Intel Xeon).", "r²SCAN single point with force-theorem magnetic anisotropy, continued from the converged state, 2 runs (8 atoms, 392 k-points, spin-polarised): 96 s and 5.2 min (3,136-point k-mesh for the non-self-consistent bands) on 4 vCPUs (Intel Xeon).", "Together these used 29 vCPU-minutes."]}}